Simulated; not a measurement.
{"formula": "YSb3S6", "space_group": "P2_1/m", "property": "relaxed structure and formation energy", "method": {"name": "r²SCAN+rVV10", "program": "dft", "known_error": "On crystals of molecules or chains in our tests, it missed measured formation enthalpies by 0.07 eV per atom and volumes by 3% on average. Its competing phases and elements may have used any of our builds. Put on one zero, their energies agreed within 0.13 meV per atom in nine of ten, but about one magnetic run in fifty ended in another state."}, "notes": ["The values with spin–orbit coupling rest on a further run, with no atom moved. All the others leave it out.", "The hull is built from a list of measured and predicted phases of these elements, in the same method. Most of those were relaxed by a learned potential and then loosely by DFT, which in a few left the potential's cell as it was.", "In our tests the cohesive energies of 22 transition metals missed by 0.4 eV per atom on average, and a compound carries its elements' errors in proportion.", "A label such as Sb1 counts that element's sites, in the structure's order.", "The formation energy is relative to hcp Y (ferromagnetic in r²SCAN+rVV10, unlike the real metal; the moments lower that metal by about 40 meV per Y atom), rhombohedral Sb and orthorhombic S₈.", "Our list of phases has no other structure of this formula, so none was compared.", "Without spin–orbit coupling, a narrow gap in r²SCAN+rVV10 of a compound of Sb, Te, Hg or Tl can be too wide as well as too narrow."], "structure": {"cell": {"a": 11.206, "b": 3.812, "c": 11.558, "beta": 98.69}, "sites": [["Y", "2e", 0.1843, 0.25, 0.0234], ["Sb", "2e", 0.3364, 0.25, 0.4092], ["Sb", "2e", 0.5785, 0.25, 0.1653], ["Sb", "2e", 0.9799, 0.25, 0.7054], ["S", "2e", 0.1178, 0.25, 0.4405], ["S", "2e", 0.2724, 0.25, 0.7925], ["S", "2e", 0.6259, 0.25, 0.4471], ["S", "2e", 0.6236, 0.25, 0.9643], ["S", "2e", 0.793, 0.25, 0.7915], ["S", "2e", 0.9573, 0.25, 0.1101]], "relaxed_in": "r²SCAN+rVV10", "before_relaxation": {"source": "a calculated one from the Alexandria database", "space_group": "P2_1/m", "cell": {"a": 11.495, "b": 3.854, "c": 11.871, "beta": 102.15}, "sites": [["Y", "2e", 0.1849, 0.25, 0.0284], ["Sb", "2e", 0.3357, 0.25, 0.4174], ["Sb", "2e", 0.5919, 0.25, 0.1557], ["Sb", "2e", 0.9723, 0.25, 0.7136], ["S", "2e", 0.1194, 0.25, 0.4374], ["S", "2e", 0.2584, 0.25, 0.802], ["S", "2e", 0.6177, 0.25, 0.4386], ["S", "2e", 0.6228, 0.25, 0.9549], ["S", "2e", 0.7863, 0.25, 0.7891], ["S", "2e", 0.9622, 0.25, 0.1043]]}}, "values": {"formation_energy_eV_per_atom": -0.842, "energy_above_hull_meV_per_atom": 4, "cohesive_energy_eV_per_atom": 3.96, "band_gap_eV": 1.06, "gap_is_direct": true, "least_direct_gap_eV": 1.06, "density_g_per_cm3": 4.4, "volume_Å3_per_atom": 24.4, "magnetic_order": "none", "formation_energy_with_spin_orbit_eV_per_atom": -0.835, "band_gap_with_spin_orbit_eV": 1.04, "least_direct_gap_with_spin_orbit_eV": 1.04, "dimensions_of_bonding": 1, "is_polar": false, "nearest_neighbours_Å": {"Sb–S": 2.45, "Y–S": 2.79}, "neighbours": {"Y": "8 S at 2.79 to 2.98 Å", "Sb1 and Sb2": "6 S (3 at 2.45 to 2.53 and 3 at 3.16 to 3.22 Å) [SbS₃ trigonal pyramid]", "Sb3": "6 S (5 at 2.45 to 2.87 and 1 at 3.28 Å) [1 more S at 3.63 Å]", "S1": "3 Sb (1 at 2.53 and 2 at 2.67 Å)", "S2": "3 Sb (2 at 2.53 and 1 at 3.28 Å, the nearest two 98° apart) and 1 Y at 2.98 Å", "S3": "4 Sb (2 at 2.52, 1 at 3.21 and 1 at 3.22 Å, the nearest two 98° apart)", "S4 and S5": "3 Sb (1 at 2.45 and 2 at 3.16 to 3.18 Å) and 2 Y at 2.85 to 2.86 Å", "S6": "3 Y (2 at 2.79 and 1 at 2.87 Å) and 2 Sb at 2.87 Å"}, "shortest_distances_of_other_pairs_Å": {"Y–Y": 3.81, "Sb–Sb": 3.81}, "lowest_mixture_of_other_formulas": [{"formula": "Sb2S3", "space_group": "Pnma", "share_of_atoms": 0.75, "formation_energy_eV_per_atom": -0.319, "structure_is_from": "the Materials Project"}, {"formula": "Y2S3", "space_group": "Pnma", "share_of_atoms": 0.25, "formation_energy_eV_per_atom": -2.427, "structure_is_from": "the Materials Project"}], "energy_above_that_mixture_meV_per_atom": 4}, "notes_on_the_results": {"notes": ["DFT reaches this structure both by itself and after a learned potential has taken the relaxation's first steps. No distortion of lower symmetry was looked for, except any that an order of spins or orbitals brings, so the crystal may be unstable against one.", "Through its 8 S, Y shares faces with 2 Y and 1 Sb, edges with 2 Y and 6 Sb, and corners with 6 Sb. Through its 6 S, Sb1 shares edges with 1 Y and 6 Sb, and corners with 2 Y and 3 Sb (Sb–S–Sb 82 to 131°). Through its 6 S, Sb2 shares edges with 3 Y and 4 Sb, and corners with 2 Y and 5 Sb (Sb–S–Sb 82 to 131°). Through its 6 S, Sb3 shares a face with 1 Y, edges with 2 Y and 4 Sb, and corners with 2 Y and 2 Sb (Sb–S–Sb 131°).", "The strongest bonds, judged by their lengths, form chains, and the shortest contact between those is Sb–S at 3.16 Å.", "The Y₂S₃ in the mixture lies 10 meV per atom below a measured form, which is in space group P2_1/m (COD 4030479).", "No moments survive from a start with parallel spins.", "The band gap is direct, at a point near k = (0.18, 0, 0.13). Here k is in the reciprocal axes of the conventional cell."]}, "run_times": {"relaxation_and_ground_state": ["The learned potential PET-MAD, first guess at the structure, which DFT may not use (20 atoms): 12 s on 4 vCPUs (Intel Xeon).", "r²SCAN+rVV10 single point, 2 runs (20 atoms, 20 k-points, spin-polarised): 8 to 10 s each on 16 vCPUs (AMD EPYC).", "r²SCAN+rVV10 single point (20 atoms, 16 k-points): 11 s on 4 vCPUs (AMD EPYC).", "r²SCAN+rVV10 relaxation, 3 runs (20 atoms): from 13 s (16 k-points, 8 steps) to 15 s (20 k-points, 9 steps) on 16 vCPUs (AMD EPYC), summing to 41 s.", "r²SCAN+rVV10 single point with band energies, 5 runs (20 atoms, 20 k-points): from 7 s (bands at 7 k-points) to 20 s (bands at 71 k-points) on 16 vCPUs (AMD EPYC), summing to 60 s.", "r²SCAN+rVV10+SOC single point with band energies (20 atoms, 16 k-points, bands at 14 k-points): 20 s on 16 vCPUs (AMD EPYC).", "Together these used 39 vCPU-minutes."]}}